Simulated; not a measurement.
{"formula": "Pt2CoAl", "space_group": "I4/mmm", "property": "relaxed structure and formation energy", "method": {"name": "r²SCAN", "program": "our DFT code", "known_error": "On magnetic metals in our tests, it missed measured formation enthalpies by 0.08 eV per atom and volumes by 2% on average. Its competing phases and elements may have used any of our builds. Put on one zero, their energies agreed within 0.13 meV per atom in nine of ten, but about one magnetic run in fifty ended in another state."}, "notes": ["A learned potential took the relaxation's first steps, and DFT finished it. No distortion of lower symmetry was looked for, except any that an order of spins or orbitals brings, so the crystal may be unstable against one.", "The values with spin–orbit coupling rest on a further run, with no atom moved and the spins started along c. All the others leave it out. In our tests on six compounds, our DFT code and VASP differed by 0.01 eV per atom on average in the coupling's effect on the formation energy.", "The hull is built from a list of measured and predicted phases of these elements, in the same method. Most of those were relaxed by a learned potential and then loosely by DFT, which in a few left the potential's cell as it was.", "In our tests the cohesive energies of 22 transition metals missed by 0.4 eV per atom on average, and a compound carries its elements' errors in proportion.", "The states at the Fermi level are averaged over about 0.1 eV.", "r²SCAN puts the magnetic metals Cr, Fe and Co too low in energy beside many of their compounds, so one that has been made can seem unstable, most of all where that element is among its competing phases. In our tests, the formation energies of CoSb, Co₂P, Zr₂Co, HfCo₂, FeGe, FeSi and Cr₃Si lay about 0.1 to 0.2 eV per atom above measured ones, but those of Pt's alloys with Cr or Fe (CrPt₃, FePt, FePt₃ and Fe₃Pt) lay about as far below.", "r²SCAN can give a metal moments that are too large, or that the real one lacks, and can choose the wrong order."], "structure": {"cell": {"a": 3.922, "c": 7.172}, "sites": [["Pt", "4d", 0, 0.5, 0.25], ["Co", "2a", 0, 0, 0], ["Al", "2b", 0, 0, 0.5]], "relaxed_in": "r²SCAN", "before_relaxation": {"source": "a calculated one from the Alexandria database", "space_group": "I4/mmm", "cell": {"a": 3.919, "c": 7.292}, "sites": [["Pt", "4d", 0, 0.5, 0.25], ["Co", "2a", 0, 0, 0], ["Al", "2b", 0, 0, 0.5]]}}, "values": {"formation_energy_eV_per_atom": -0.672, "energy_above_hull_meV_per_atom": 7, "cohesive_energy_eV_per_atom": 5.59, "band_gap_eV": 0.0, "states_at_fermi_level_per_eV_per_atom": 0.25, "unenhanced_sommerfeld_coefficient_mJ_per_K2_per_mol_of_atoms": 0.58, "density_g_per_cm3": 14.33, "volume_Å3_per_atom": 13.79, "magnetic_order": "ferromagnetic", "kind_of_order_is_decided_in_this_method": true, "net_moment_μB_per_formula_unit": 2.16, "formation_energy_with_spin_orbit_eV_per_atom": -0.649, "band_gap_with_spin_orbit_eV": 0.0, "states_at_fermi_level_with_spin_orbit_per_eV_per_atom": 0.25, "dimensions_of_bonding": 3, "is_polar": false, "nearest_neighbours_Å": {"Pt–Al": 2.66, "Pt–Co": 2.66}, "neighbours": {"Pt": "4 Co at 2.66 Å, 4 Al at 2.66 Å and 4 Pt at 2.77 Å [cuboctahedron]", "Co": "8 Pt at 2.66 Å and 4 Al at 2.77 Å [cuboctahedron]", "Al": "8 Pt at 2.66 Å and 4 Co at 2.77 Å [cuboctahedron]"}, "shortest_distances_of_other_pairs_Å": {"Co–Co": 3.92, "Al–Al": 3.92}, "lowest_mixture_of_other_formulas": [{"formula": "Pt2Al", "space_group": "Pmma", "share_of_atoms": 0.75, "formation_energy_eV_per_atom": -0.906, "structure_is_from": "the Materials Project"}, {"formula": "Co", "share_of_atoms": 0.25}], "energy_above_that_mixture_meV_per_atom": 7}, "notes_on_the_results": {"notes": ["The formation energy is relative to fcc Pt, ferromagnetic fcc Co (lower in r²SCAN than its usual form) and fcc Al.", "Another structure of this formula, one built by analogy with a form of Pt₂MnAl, in space group Fm-3m, lies 119 meV per atom above the crystal."]}, "run_times": {"relaxation_and_ground_state": ["The learned potential PET-OMat, first guess at the structure, which DFT may not use (4 atoms): 8 s on 4 vCPUs (AMD EPYC).", "Our DFT code, r²SCAN single point, 9 runs: from 7 s (4 atoms, 800 k-points, light settings) to 30 s (16 atoms, 200 k-points, spin-polarised, light settings) on 4 vCPUs (Intel Xeon), summing to 2.0 min.", "Our DFT code, r²SCAN single point, 4 runs (spin-polarised): from 6 s (8 atoms, 500 k-points, light settings) to 14 s (16 atoms, 256 k-points, light settings) on 16 vCPUs (AMD EPYC), summing to 41 s.", "Our DFT code, r²SCAN relaxation (4 atoms, 800 k-points, spin-polarised, 5 steps): 21 s on 4 vCPUs (Intel Xeon).", "Our DFT code, r²SCAN relaxation, 4 runs (spin-polarised): from 8 s (8 atoms, 400 k-points, 5 steps) to 20 s (8 atoms, 810 k-points, 4 steps) on 16 vCPUs, summing to 53 s.", "Our DFT code, r²SCAN single point with band energies (4 atoms, 3,888 k-points, bands at 336 k-points, spin-polarised): 13 s on 16 vCPUs (Intel Xeon).", "Our DFT code, r²SCAN single point with density of states (4 atoms, 15×15×15 k-mesh, spin-polarised): 18 s on 16 vCPUs (Intel Xeon).", "Our DFT code, r²SCAN+SOC single point with density of states (4 atoms, 15×15×15 k-mesh): 40 s on 16 vCPUs (Intel Xeon).", "Together these used 54 vCPU-minutes."]}}